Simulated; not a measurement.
{"formula": "KTlZnCl6", "space_group": "P312", "property": "relaxed structure and formation energy", "method": {"name": "r²SCAN+rVV10", "program": "dft"}, "notes": ["A learned potential took the relaxation's first steps, and DFT finished it. No distortion of lower symmetry was looked for, except any that an order of spins or orbitals brings, so the crystal may be unstable against one.", "The values with spin–orbit coupling rest on a further run, with no atom moved. All the others leave it out.", "The hull is built from a list of measured and predicted phases of these elements, in the same method. Most of those were relaxed by a learned potential and then loosely by DFT, which in a few left the potential's cell as it was.", "Without spin–orbit coupling, which lowers free atoms of Tl, Pb, Bi and Po, the cohesive energy is too high.", "The formation energy is relative to bcc K, hcp Tl, hcp Zn and Cl₂ molecules.", "Our list of phases has no other structure of this formula, so none was compared.", "The gap of a halide in r²SCAN+rVV10 is typically 25 to 35% too narrow, by our tests."], "values": {"formation_energy_eV_per_atom": -1.41, "energy_above_hull_meV_per_atom": 14, "cohesive_energy_eV_per_atom": 2.84, "band_gap_eV": 2.81, "gap_is_direct": false, "least_direct_gap_eV": 2.85, "density_g_per_cm3": 3.48, "volume_Å3_per_atom": 27.63, "magnetic_order": "none", "formation_energy_with_spin_orbit_eV_per_atom": -1.4, "band_gap_with_spin_orbit_eV": 2.8, "least_direct_gap_with_spin_orbit_eV": 2.83, "dimensions_of_bonding": 3, "is_polar": false, "nearest_neighbours_Å": {"Zn–Cl": 2.46, "Tl–Cl": 2.6, "K–Cl": 3.08}, "neighbours": {"K": "6 Cl at 3.08 Å [KCl₆ octahedron, angles 86 to 97°]", "Tl": "6 Cl at 2.60 Å [TlCl₆ octahedron, angles 81 to 97°]", "Zn": "6 Cl at 2.46 Å [ZnCl₆ octahedron, angles 86 to 97°]", "Cl": "1 Zn at 2.46 Å, 1 Tl at 2.60 Å (Zn–Cl–Tl 96°) and 1 K at 3.08 Å"}, "shortest_distances_of_other_pairs_Å": {"Tl–Zn": 3.78}, "lowest_mixture_of_other_formulas": [{"formula": "KTlCl4", "space_group": "I4_1/a", "share_of_atoms": 0.667, "formation_energy_eV_per_atom": -1.424, "structure_is_from": "the Materials Project"}, {"formula": "ZnCl2", "space_group": "P4_2/nmc", "share_of_atoms": 0.333, "formation_energy_eV_per_atom": -1.424, "structure_is_from": "the Materials Project"}], "energy_above_that_mixture_meV_per_atom": 14}, "structure": {"cell": {"a": 6.542, "c": 6.71}, "sites": [["K", "1a", 0, 0, 0], ["Tl", "1d", "1/3", "2/3", 0.5], ["Zn", "1f", "2/3", "1/3", 0.5], ["Cl", "6l", 0.3775, 0.0162, 0.7162]], "relaxed_in": "r²SCAN+rVV10", "before_relaxation": {"source": "a calculated one from the Alexandria database", "space_group": "P312", "cell": {"a": 6.651, "c": 7.011}, "sites": [["K", "1a", 0, 0, 0], ["Tl", "1d", "1/3", "2/3", 0.5], ["Zn", "1f", "2/3", "1/3", 0.5], ["Cl", "6l", 0.3799, 0.0161, 0.7101]]}}, "notes_on_the_results": {"notes": ["Through its 6 Cl, Tl shares edges with 3 Zn. Through its 6 Cl, Zn shares edges with 3 Tl. That count leaves out K.", "No moments survive from a start with parallel spins.", "The band gap is indirect, from a point near k = (0.1, 0.1, 0.38) to Γ. The least direct gap lies at Γ. Here k is in the reciprocal axes of the conventional cell."], "on_the_method": {"known_error": "On compounds with a large volume per atom in our tests, it missed measured formation enthalpies by 0.06 eV per atom and volumes by 1.7% on average. Its competing phases and elements may have used any of our builds. Put on one zero, their energies agreed within 0.13 meV per atom in nine of ten, but about one magnetic run in fifty ended in another state."}}, "run_times": {"relaxation_and_ground_state": ["The learned potential PET-MAD, first guess at the structure, which DFT may not use (9 atoms): 12 s on 4 vCPUs (AMD EPYC).", "r²SCAN+rVV10 single point, 3 runs (9 atoms): from 6 s (3×3×3 k-mesh) to 18 s (192 k-points) on 4 vCPUs (Intel Xeon), summing to 36 s.", "r²SCAN+rVV10 relaxation (9 atoms, 4×4×4 k-mesh, 7 steps): 19 s on 4 vCPUs (Intel Xeon).", "r²SCAN+rVV10 single point with band energies, 2 runs (9 atoms, 4×4×4 k-mesh): 10 s (bands at 21 k-points) and 16 s (bands at 55 k-points) on 4 vCPUs (Intel Xeon).", "r²SCAN+rVV10+SOC single point with band energies (9 atoms, 3×3×3 k-mesh, bands at 10 k-points): 9 s on 16 vCPUs (Intel Xeon).", "Together these used 8.6 vCPU-minutes."]}}